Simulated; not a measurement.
{"property": "core-level binding energies and their shifts (XPS)", "surface": "bare Mo(110)", "species": "MoCl5 (molybdenum pentachloride), adsorbed whole. Its Mo is bonded to 2 Mo of the surface; 2 of its Cl are each bonded to 1 Mo of the surface; 2 of its Cl are each bonded to 3 Mo of the surface.", "structure_from": "r²SCAN+rVV10 in our DFT code relaxed it, after a search with a learned potential. It's the lowest structure found in which the adsorbate stays whole, but the search also met a lower product of a reaction. In that functional it lies at -6.78 eV from the clean slab and the free adsorbate.", "series": ["Core levels after adsorption of compounds of Mo on bare Mo(110), changing the ligands", "Core levels after adsorption of the compounds MCl5 on bare Mo(110), changing the central atom M", "Core levels after adsorption of MoCl5 on the close-packed faces of bare metals, changing the metal", "Core levels after adsorption of MoCl5 on the metals, nitrides and oxides that meet in selective deposition, changing the surface"], "slab": "The slab was cut from the bulk crystal, with 4 atomic layers. The lowest 2 are held at the bulk's places. Here its cell has 65 Mo and 5 Cl in all, on 1.12 nm², which makes 0.89 of the added species per nm².", "definition": "A binding energy is the energy that takes one electron out of that atom's core shell, with the other electrons relaxed and the nuclei held, as in the main line of an X-ray photoelectron spectrum (XPS). It counts from the Fermi level. For a shift from a gas, the clean face's work function is added. A shift is this line less the other, so that a positive one is a higher binding energy. Its initial-state part is the change in the depth of the shell's Kohn–Sham level without a hole, and its final-state part is the rest, which is negative where the hole is better screened. Satellites, multiplets and vibrations are left out.", "method": "Plane-wave PAW DFT in VASP 6.6.1, in r²SCAN, RPBE and PBEsol, all on that one structure, with a cutoff of 450 eV, real-space projectors, Gaussian smearing of 0.15 eV, a Γ-centred 3×3 mesh, and the Coulomb kernel cut off across the vacuum. The PAW files are Mo_sv and Cl_GW. Each energy is the difference of two self-consistent total energies, with and without the hole (ΔSCF). The hole is spherical and has no spin, and the rest of the core is frozen. The runs are spin-polarised, with a free moment. The electron goes to the Fermi level. Our own classical correction, for a charge and its mirror image with the calculated dipole, takes out the repulsion of the hole's periodic images. Where a run lost the species' moment, it was started again with a moment held at first and then freed, and the lower state is used, unless that start failed or strongly magnetised the slab. Charges are Bader's, from critic2, and count the hole's own. They're only a rough guide to a shift, since a hole makes its atom's basin swell, and the border between two atoms of one element moves easily. So a species' gain of Bader electrons overstates what the hole draws from the slab, most of all where its atom is bonded to the surface. A bond here is a distance within about 0.4 Å of the sum of two covalent radii.", "scale": "The calculation gives only differences, so each functional is made to match one measured line of each element, which no shift depends on: Mo 3d5/2 at 227.9 eV from the Fermi level in molybdenum (as given by the X-Ray Data Booklet); Cl 2p3/2 at 207.39 eV in HCl gas (as given by Beach, 1985).", "known_errors": "Our lab check was on faces of metals, clean and with atoms or small molecules. r²SCAN missed 19 measured shifts of the substrate's own top atoms by 0.07 eV on average, or 20% of their mean size (RPBE by 0.06 eV and PBEsol by 0.06 eV), and by 0.1 at most, and had the right sign in 15 of the 15 of 0.2 eV or more. It missed 34 binding energies by 0.20 eV on average, or 0.05% (RPBE by 0.26 eV and PBEsol by 0.27 eV), and by 0.7 at most. In a change of those from one species or surface to another it missed by 0.29 eV, or 23% of the changes' mean size. That met our own marks. It had no case like this one, with such a species on this sort of substrate, so these values' errors may be larger. A transition metal's own line in a compound is less sure: r²SCAN missed 6 measured shifts of Ti, Cr, Fe and Co between gases by 0.45 eV on average, or 18% (HSE06 by 0.30 eV). On the molecules by which we chose the PAW files, r²SCAN's shifts differed on average from those of all-electron PySCF, whose whole core relaxes, by 0.17 eV for Mo (3%; 4 molecules; 0.04 eV in the final-state part alone) and 0.09 eV for Cl (3%; 7 molecules; 0.03 eV in the final-state part alone). In tests on Al, Cu or Ru, a line moved by 0.02 eV on average and 0.07 at most with the holes twice as far apart, at the same coverage (6 holes, in PBEsol); by 0.01 eV on average and 0.02 at most with a finer k-mesh (6 holes, in PBEsol); by 0.04 eV on average and 0.14 at most with a cutoff of 600 eV and exact projectors (6 holes, in r²SCAN). At the top of a tall species the holes' distance moved one by 0.11 eV. No thicker slab of a metal was tested. No shift of a surface species from a free molecule was checked against measurements, and such a one also has the error of the face's vacuum level. The lines are for this coverage, and include the field of the species in the other cells. In three PBEsol tests outside metals, a quarter of the coverage moved a line by 0.14 to 0.37 eV, or 14 to 27% of the species' change to the vacuum level. A line also depends on its structure: bonds 0.02 Å shorter moved one molecule's Hf 4f by 0.22 eV.", "substrate": {"about": "Its own lines are of a hole in a supercell of 64 atoms of the bulk crystal, at the slab's calculated lattice. The scales' crystals have lattices of their own, so even a pure metal's line can differ a little from the one that sets its scale.", "binding_energy_eV": {"Mo 3d5/2": {"r²SCAN": 227.9, "RPBE": 227.9, "PBEsol": 227.9}}, "clean_face's_work_function_eV": {"r²SCAN": 4.63, "RPBE": 4.45, "PBEsol": 4.74}, "work_function_with_the_species_in_r²SCAN_eV": 5.51}, "lines": [{"line": "Mo 3d5/2", "atom": "Mo1", "which_is": "Mo in MoCl5, bonded to 5 Cl, and to 2 Mo of the surface", "atoms_like_it_with_itself": 1, "bond_lengths_ang": {"Cl": [2.39, 2.48, 2.48, 2.58, 2.59], "surface Mo": [2.58, 2.59]}, "height_over_the_clean_face's_outermost_heavy_atom_ang": 2.2, "binding_energy_eV": {"r²SCAN": 227.97, "RPBE": 227.99, "PBEsol": 228.01}, "shifts": [{"from": "the substrate's own line", "eV": {"r²SCAN": 0.07, "RPBE": 0.09, "PBEsol": 0.11}, "initial-state_part_in_r²SCAN_eV": 0.33, "final-state_part_in_r²SCAN_eV": -0.26}, {"from": "free Mo(CO)6's Mo bonded to 6 C", "eV": {"r²SCAN": -2.24, "RPBE": -2.28, "PBEsol": -2.04}, "initial-state_part_in_r²SCAN_eV": 0.93, "final-state_part_in_r²SCAN_eV": -3.17}], "in_r²SCAN": {"bader_charge_without_and_with_the_hole_e": [1.13, 0.75], "species'_gain_of_bader_electrons_with_the_hole": 1.2, "correction_for_the_hole's_images_already_included_eV": 0.0}}, {"line": "Cl 2p3/2", "atom": "Cl2", "which_is": "Cl in MoCl5, bonded to Mo, and to 3 Mo of the surface", "atoms_like_it_with_itself": 2, "bond_lengths_ang": {"Mo": [2.58], "surface Mo": [2.52, 2.68, 2.81]}, "height_over_the_clean_face's_outermost_heavy_atom_ang": 2.1, "binding_energy_eV": {"r²SCAN": 199.44, "RPBE": 199.48, "PBEsol": 199.54}, "shifts": [{"from": "free HCl's Cl bonded to H", "eV": {"r²SCAN": -3.31, "RPBE": -3.46, "PBEsol": -3.11}, "initial-state_part_in_r²SCAN_eV": 1.08, "final-state_part_in_r²SCAN_eV": -4.39}], "in_r²SCAN": {"bader_charge_without_and_with_the_hole_e": [-0.62, -0.1], "species'_gain_of_bader_electrons_with_the_hole": 0.62, "correction_for_the_hole's_images_already_included_eV": 0.0}}, {"line": "Cl 2p3/2", "atom": "Cl3", "which_is": "Cl in MoCl5, bonded to Mo, and to Mo of the surface", "atoms_like_it_with_itself": 2, "bond_lengths_ang": {"Mo": [2.48], "surface Mo": [2.41]}, "height_over_the_clean_face's_outermost_heavy_atom_ang": 2.5, "binding_energy_eV": {"r²SCAN": 198.59, "RPBE": 198.66, "PBEsol": 198.71}, "shifts": [{"from": "free HCl's Cl bonded to H", "eV": {"r²SCAN": -4.17, "RPBE": -4.28, "PBEsol": -3.94}, "initial-state_part_in_r²SCAN_eV": 0.16, "final-state_part_in_r²SCAN_eV": -4.33}], "in_r²SCAN": {"bader_charge_without_and_with_the_hole_e": [-0.57, -0.05], "species'_gain_of_bader_electrons_with_the_hole": 0.66, "correction_for_the_hole's_images_already_included_eV": -0.01}}, {"line": "Cl 2p3/2", "atom": "Cl4", "which_is": "Cl in MoCl5, bonded to Mo", "atoms_like_it_with_itself": 1, "bond_lengths_ang": {"Mo": [2.39]}, "height_over_the_clean_face's_outermost_heavy_atom_ang": 4.6, "doubt": "The hole draws much of an electron from the slab, although it lies over 4 Å above the surface. That state may be weak in a spectrum, whose main line would then lie higher.", "binding_energy_eV": {"r²SCAN": 196.96, "RPBE": 197.09, "PBEsol": 197.14}, "shifts": [{"from": "free HCl's Cl bonded to H", "eV": {"r²SCAN": -5.8, "RPBE": -5.85, "PBEsol": -5.51}, "initial-state_part_in_r²SCAN_eV": -1.94, "final-state_part_in_r²SCAN_eV": -3.86}], "in_r²SCAN": {"bader_charge_without_and_with_the_hole_e": [-0.57, 0.01], "species'_gain_of_bader_electrons_with_the_hole": 0.85, "correction_for_the_hole's_images_already_included_eV": -0.11}}, {"line": "Mo 3d5/2", "atom": "Mo5", "which_is": "surface Mo bonded to 10 Mo, and to Cl and Mo of the species", "atoms_like_it_with_itself": 2, "bond_lengths_ang": {"Mo": "2.64 to 3.19", "species Cl": [2.52], "species Mo": [2.59]}, "height_over_the_clean_face's_outermost_heavy_atom_ang": 0.0, "binding_energy_eV": {"r²SCAN": 227.64, "RPBE": 227.64, "PBEsol": 227.64}, "shifts": [{"from": "the substrate's own line", "eV": {"r²SCAN": -0.26, "RPBE": -0.26, "PBEsol": -0.26}, "initial-state_part_in_r²SCAN_eV": -0.22, "final-state_part_in_r²SCAN_eV": -0.04}], "in_r²SCAN": {"bader_charge_without_and_with_the_hole_e": [0.15, -0.31], "correction_for_the_hole's_images_already_included_eV": 0.0}}, {"line": "Mo 3d5/2", "atom": "Mo6", "which_is": "surface Mo bonded to 10 Mo, and to Cl of the species", "atoms_like_it_with_itself": 6, "bond_lengths_ang": {"Mo": "2.66 to 3.17", "species Cl": [2.68]}, "height_over_the_clean_face's_outermost_heavy_atom_ang": 0.0, "binding_energy_eV": {"r²SCAN": 227.72, "RPBE": 227.7, "PBEsol": 227.72}, "shifts": [{"from": "the substrate's own line", "eV": {"r²SCAN": -0.18, "RPBE": -0.19, "PBEsol": -0.18}, "initial-state_part_in_r²SCAN_eV": -0.01, "final-state_part_in_r²SCAN_eV": -0.17}], "in_r²SCAN": {"bader_charge_without_and_with_the_hole_e": [0.1, -0.31], "range_of_the_like_atoms'_initial-state_shifts_from_this_one_eV": [-0.02, 0.17], "correction_for_the_hole's_images_already_included_eV": 0.0}}], "agreement_of_the_functionals": {"shifts_whose_sign_they_agree_on": 6, "shifts_whose_sign_they_disagree_on": 0, "other_shifts_within_0.1_eV_of_zero_in_one_or_more": 1, "their_mean_span": "0.19 eV, or 8% of the shifts' mean size"}, "clean_face's_top_atoms'_binding_energies_in_r²SCAN_eV": ["Mo bonded to 10 Mo, 0.0 Å deep: 227.71", "Mo bonded to 14 Mo, 2.1 Å deep: 228.03"], "structure": {"about": "In Å, with z along the outward normal. The atoms with lines are numbered, and the rest of the species and the slab's nearest atoms follow.", "cell_ang": [[10.891, 0.0, 0.0], [-3.63, 10.268, 0.0], [0.0, 0.0, 22.0]], "atoms": ["Mo1 0.00 0.00 0.00", "Cl2 -1.61 2.01 -0.08", "Cl3 1.96 1.49 0.33", "Cl4 0.02 -0.01 2.39", "Mo5 -0.43 1.32 -2.19", "Mo6 3.23 -1.33 -2.14", "Cl 1.65 -2.00 -0.08", "Cl -1.95 -1.48 0.33", "Mo 2.30 1.31 -2.05", "Mo -2.26 -1.29 -2.05", "Mo 0.46 -1.30 -2.19", "Mo 0.48 2.59 -4.31", "Mo -1.35 0.00 -4.30", "Mo 2.30 -2.56 -4.30", "Mo 4.09 0.02 -4.29", "Mo -3.19 1.35 -2.14", "Mo 5.91 -1.28 -2.17", "Mo 4.14 -3.87 -2.17", "Mo -1.39 3.91 -2.13", "Mo 1.42 -3.89 -2.13", "Mo 5.00 -2.55 -4.30", "Mo -2.26 2.58 -4.30", "Mo 1.38 0.02 -4.30", "Mo 1.38 3.87 -2.20", "Mo 5.01 1.30 -2.17", "Mo -1.35 -3.85 -2.20"]}, "run_times": ["the ground state of a slab in VASP, in PBEsol and then RPBE and then r²SCAN (70 atoms): 5,311 s on 16 vCPUs (AMD EPYC).", "the ground state of a slab in VASP, in r²SCAN and then RPBE and then PBEsol (70 atoms): 14,009 s on 16 vCPUs (AMD EPYC).", "a core hole of a slab in VASP, in PBEsol and then RPBE and then r²SCAN, 6 runs (70 atoms): 5,603 to 8,982 s each on 16 vCPUs (AMD EPYC)."]}